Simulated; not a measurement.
{"formula": "CoInSn2Te", "space_group": "P4/mmm", "property": "electric field gradients and quadrupole couplings", "method": {"name": "r²SCAN+rVV10", "program": "dft", "known_error": "In our tests on 74 crystals, 83 quadrupole couplings of various elements lay typically 10% from the measured ones, and within 25% four times in five, though small ones can be far off."}, "notes": ["The gradients are for atoms at rest. Vzz is the tensor's principal value of largest size. A coupling is the size of eQVzz/h, for the isotope's tabulated quadrupole moment Q (Stone, IAEA, INDC(NDS)-0833, 2021).", "Spin–orbit coupling is left out, which can move the gradients at and beside In, Sn and Te. In our tests it moved some heavy elements' by next to nothing, and Bi's in Bi₂Se₃ by over half.", "The remaining notes are on the crystal's structure and ground state.", "r²SCAN puts the magnetic metals Cr, Fe and Co too low in energy beside many of their compounds, so this crystal's energy above the hull may be too high."], "caution": "Some of these results are doubtful; see the notes after them.", "structure": {"cell": {"a": 4.908, "c": 5.029}, "sites": [["Co", "1a", 0, 0, 0], ["In", "1b", 0, 0, 0.5], ["Sn", "2f", 0, 0.5, 0], ["Te", "1d", 0.5, 0.5, 0.5]], "relaxed_in": "r²SCAN+rVV10", "starting_structure": "a calculated one from the Alexandria database"}, "values": {"sites": {"Co": {"Vzz_1e21_V_per_m2": -4.25, "asymmetry": 0.0, "isotope": "59Co", "quadrupole_coupling_size_MHz": 43.1, "highest_NQR_line_MHz": 9.25}, "In": {"Vzz_1e21_V_per_m2": -37.1, "asymmetry": 0.0, "Vzz_axis": "along c (towards a neighbouring Co)", "isotope": "115In", "quadrupole_coupling_size_MHz": 693, "highest_NQR_line_MHz": 115}, "Sn": {"Vzz_1e21_V_per_m2": -53.6, "asymmetry": 0.06}, "Te": {"Vzz_1e21_V_per_m2": 9.72, "asymmetry": 0.0}}}, "ground_state": {"method": "r²SCAN+rVV10", "program": "dft", "energy_above_hull_meV_per_atom": 113, "magnetic_order": "none"}, "notes_on_the_results": {"notes": ["By Löwdin's projections, In's p orbital along the axis of Vzz holds 0.84 electrons, and the two across it 0.46 each on average. These counts move charge from anions to cations, so they compare only between sites with like neighbours, and to about 0.03 electron. In our tests such counts followed large changes of a gradient, but not always those of about 10%.", "At Co, Sn and Te, a coarser mesh of k-points may change the gradient by up to a quarter, or by 0.04 × 10²¹ V/m² where it is small."]}, "run_times": {"this_property": ["r²SCAN+rVV10 single point with electric field gradients (5 atoms, 3,168 k-points): 16 s on 16 vCPUs (Intel Xeon).", "r²SCAN+rVV10 single point with electric field gradients (5 atoms, 1,458 k-points): 49 s on 4 vCPUs (Intel Xeon).", "r²SCAN+rVV10 single point (5 atoms, 686 k-points): 24 s on 4 vCPUs (Intel Xeon).", "Together these used 9.1 vCPU-minutes."]}}